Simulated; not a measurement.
{"formula": "LiCu3TiS4", "space_group": "P-43m", "property": "band gap", "method": {"name": "HSE06, without phonons or spin–orbit coupling, but for the values that name the coupling", "program": "dft", "known_error": "In our tests on nine compounds of Cu with an early transition metal, HSE06 was usually too wide, by 0.3 eV on average, and in two such oxides of Ag it was within 0.25."}, "notes": ["HSE06's band edges were sought on its k-mesh, at points where the ground state's bands lie at or near their edges, and where its own levels pointed to a narrower gap. So a place that symmetry doesn't fix is usually taken from those bands, and is only rough.", "Coordinates of k are in the reciprocal axes of the conventional cell."], "values": {"band_gap_eV": 2.58, "gap_type": "indirect", "valence_top_at": "R", "conduction_bottom_at": "X", "least_direct_gap_eV": 3.03, "least_direct_gap_at": "near k = (0.5, 0.5, 0.29)", "band_gap_with_spin_orbit_eV": 2.54}, "measured": ["Measured: band gap 2.23 eV (powder, diffuse reflectance)."], "structure": {"cell": {"a": 5.475}, "sites": [["Li", "1a", 0, 0, 0], ["Cu", "3c", 0, 0.5, 0.5], ["Ti", "1b", 0.5, 0.5, 0.5], ["S", "4e", 0.2603, 0.2603, 0.2603]], "relaxed_in": "r²SCAN", "starting_structure": "a calculated one, made by putting other elements into a structure from the Materials Project or the Crystallography Open Database and relaxing it with the learned potential PET-OMat"}, "ground_state": {"method": "r²SCAN", "program": "dft", "energy_above_hull_meV_per_atom": 0, "band_gap_eV": 1.72, "magnetic_order": "none"}, "notes_on_the_results": {"notes": ["The gap with spin–orbit coupling is HSE06's, less the 0.04 eV that the coupling takes from the gap in r²SCAN on this structure."]}, "run_times": {"this_property": ["HSE06 single point with band energies (9 atoms, 54 k-points, bands at 5 k-points): 8 s on 16 vCPUs (AMD EPYC 9R45).", "r²SCAN+SOC single point with band energies (9 atoms, 54 k-points, with a search for the band edges over many further k-points): 9 s on 16 vCPUs (AMD EPYC).", "Together these used 4.5 vCPU-minutes.", "Of these, the runs added for a study of the band edges with spin–orbit coupling (methods run: r²SCAN+SOC) used 2.4 vCPU-minutes.", "A calculation may also rest on runs that weren't added for it."]}}